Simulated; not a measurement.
{"formula": "Zr2FeAu", "space_group": "P4/mmm", "property": "relaxed structure and formation energy", "method": {"name": "r²SCAN", "program": "our DFT code", "known_error": "On magnetic metals in our tests, it missed measured formation enthalpies by 0.08 eV per atom and volumes by 2% on average. Its competing phases and elements may have used any of our builds. Put on one zero, their energies agreed within 0.13 meV per atom in nine of ten, but about one magnetic run in fifty ended in another state."}, "notes": ["A learned potential took the relaxation's first steps, and DFT finished it. No distortion of lower symmetry was looked for, except any that an order of spins or orbitals brings, so the crystal may be unstable against one.", "The values with spin–orbit coupling rest on a further run, with no atom moved and the spins started along c. All the others leave it out. In our tests on six compounds, our DFT code and VASP differed by 0.01 eV per atom on average in the coupling's effect on the formation energy.", "The hull is built from a list of measured and predicted phases of these elements, in the same method. Most of those were relaxed by a learned potential and then loosely by DFT, which in a few left the potential's cell as it was.", "In our tests the cohesive energies of 22 transition metals missed by 0.4 eV per atom on average, and a compound carries its elements' errors in proportion.", "The states at the Fermi level are averaged over about 0.1 eV.", "The formation energy is relative to ω-Zr (lower in r²SCAN than its usual form), ferromagnetic bcc Fe and fcc Au.", "Our list of phases has no other structure of this formula, so none was compared.", "r²SCAN puts the magnetic metals Cr, Fe and Co too low in energy beside many of their compounds, so one that has been made can seem unstable, most of all where that element is among its competing phases. In our tests, the formation energies of CoSb, Co₂P, Zr₂Co, HfCo₂, FeGe, FeSi and Cr₃Si lay about 0.1 to 0.2 eV per atom above measured ones, but those of Pt's alloys with Cr or Fe (CrPt₃, FePt, FePt₃ and Fe₃Pt) lay about as far below.", "r²SCAN can give a metal moments that are too large, or that the real one lacks, and can choose the wrong order."], "values": {"formation_energy_eV_per_atom": -0.32, "energy_above_hull_meV_per_atom": 74, "cohesive_energy_eV_per_atom": 5.19, "band_gap_eV": 0.0, "states_at_fermi_level_per_eV_per_atom": 0.74, "unenhanced_sommerfeld_coefficient_mJ_per_K2_per_mol_of_atoms": 1.75, "density_g_per_cm3": 9.82, "volume_Å3_per_atom": 18.39, "magnetic_order": "antiferromagnetic", "kind_of_order_is_decided_in_this_method": true, "net_moment_μB_per_formula_unit": 0.0, "formation_energy_with_spin_orbit_eV_per_atom": -0.339, "band_gap_with_spin_orbit_eV": 0.0, "states_at_fermi_level_with_spin_orbit_per_eV_per_atom": 0.71, "dimensions_of_bonding": 3, "is_polar": false, "nearest_neighbours_Å": {"Zr–Fe": 2.79, "Zr–Au": 2.97}, "neighbours": {"Zr": "4 Fe at 2.79 Å, 4 Au at 2.97 Å and 6 Zr (1 at 3.10, 4 at 3.29 and 1 at 3.70 Å)", "Fe": "8 Zr at 2.79 Å, 4 Fe at 3.29 Å and 2 Au at 3.40 Å", "Au": "8 Zr at 2.97 Å, 4 Au at 3.29 Å and 2 Fe at 3.40 Å"}, "lowest_mixture_of_other_formulas": [{"formula": "Zr2Au", "space_group": "I4/mmm", "share_of_atoms": 0.375, "formation_energy_eV_per_atom": -0.452, "structure_is_from": "the Materials Project"}, {"formula": "ZrFe2", "space_group": "Fd-3m", "share_of_atoms": 0.375, "formation_energy_eV_per_atom": -0.199, "structure_is_from": "the Materials Project"}, {"formula": "ZrAu", "space_group": "P4/nmm", "share_of_atoms": 0.25, "formation_energy_eV_per_atom": -0.599, "structure_is_by_analogy": true}], "energy_above_that_mixture_meV_per_atom": 74}, "structure": {"cell": {"a": 3.289, "c": 6.801}, "sites": [["Zr", "2g", 0, 0, 0.2279], ["Fe", "1c", 0.5, 0.5, 0], ["Au", "1d", 0.5, 0.5, 0.5]], "relaxed_in": "r²SCAN", "before_relaxation": {"source": "a calculated one from the Alexandria database", "space_group": "P4/mmm", "cell": {"a": 3.167, "c": 7.275}, "sites": [["Zr", "2g", 0, 0, 0.2187], ["Fe", "1c", 0.5, 0.5, 0], ["Au", "1d", 0.5, 0.5, 0.5]]}}, "run_times": {"relaxation_and_ground_state": ["The learned potential PET-OMat, first guess at the structure, which DFT may not use (4 atoms): 11 s on 4 vCPUs (AMD EPYC).", "Our DFT code, r²SCAN single point, 3 runs (4 atoms, spin-polarised): from 11 s (128 k-points) to 27 s (576 k-points, light settings) on 4 vCPUs (AMD EPYC), summing to 57 s.", "Our DFT code, r²SCAN relaxation (4 atoms, 512 k-points, spin-polarised, 6 steps): 19 s on 4 vCPUs (AMD EPYC).", "Our DFT code, r²SCAN relaxation, 4 runs (spin-polarised): from 12 s (8 atoms, 256 k-points, 4 steps) to 30 s (4 atoms, 2,744 k-points, 7 steps) on 16 vCPUs (AMD EPYC), summing to 78 s.", "Our DFT code, r²SCAN single point, 11 runs: from 6 s (4 atoms, 576 k-points, light settings) to 40 s (8 atoms, 676 k-points, spin-polarised) on 4 vCPUs (AMD EPYC), summing to 3.5 min.", "Our DFT code, r²SCAN single point (16 atoms, 144 k-points, spin-polarised, light settings): 16 s on 16 vCPUs (AMD EPYC).", "Our DFT code, r²SCAN single point with band energies (8 atoms, 676 k-points, bands at 162 k-points, spin-polarised): 19 s on 16 vCPUs (AMD EPYC).", "Our DFT code, r²SCAN single point with density of states (8 atoms, 243 k-points, 1,944-point k-mesh for the density of states, spin-polarised): 13 s on 16 vCPUs (AMD EPYC).", "Our DFT code, r²SCAN+SOC single point with density of states (8 atoms, 243 k-points, 1,944-point k-mesh for the density of states): 51 s on 16 vCPUs (AMD EPYC).", "Together these used 67 vCPU-minutes."]}}